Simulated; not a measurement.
{"formula": "As2Se3", "space_group": "P2_1/c", "property": "a dopant's or impurity's charge states, levels and formation energy", "of": {"defect": "interstitial P"}, "series": ["Guests between the atoms in As2Se3 (P2_1/c)", "P between the atoms in different crystals"], "results": {"r²SCAN+rVV10": {"method": {"name": "r²SCAN+rVV10 supercell at one k-point, searched from several starting structures in PBEsol, with more supplied afterwards, corrected for its size, and set against HSE06's band edges, with the energies of the states that are stable or nearly so from a larger supercell of 120 atoms at four k-points", "program": "VASP 6.6.1 for the supercells and the alignment of the band edges, and our DFT code for the host's permittivities, gap in HSE06 and competing phases, with our own scripts for the search, the relaxations and the size correction", "known_error": "As it's run here, against 10 measured levels of interstitials (all in Si or Ge), this method was 0.08 eV off on average, or 7% of the gap (18% at worst), where guessing mid-gap is 27% off. Any that it didn't find in the gap (2) count as at its edge. That passed our mark. The tests of the method as it's run here weren't blind: the calculation, and our rules for which values count, were refined after results on those cases had been seen, though nothing was fitted to them. Formation energies were checked only for 8 interstitial 3d metals in Si, and were 0.43 eV (16%) from measured ones on average, and mostly too low.", "formation_energies": "They are VASP's, all shifted by under 0.01 eV, which is our DFT code's difference from it on single points at a charge of −1, each with its own elements. That is because VASP's PAW files here are lighter."}, "values": {"host_band_gap_in_HSE06_eV": 2.0, "stable_charges": [3, 1, -1, -3], "further_charges_may_be_stable": true, "transition_levels": [{"charges": "+3/+1", "above_valence_band_eV": 0.31, "below_conduction_band_eV": 1.69}, {"charges": "+1/-1", "above_valence_band_eV": 0.89, "below_conduction_band_eV": 1.1}, {"charges": "-1/-3", "above_valence_band_eV": 1.71, "below_conduction_band_eV": 0.29}], "formation_energy_with_fermi_level_at_valence_band_top_eV": {"+3": 0.08, "+2": 0.46, "+1": 0.7, "0": 1.62, "-1": 2.48, "-2": 4.6, "-3": 5.9}, "formation_energy_with_fermi_level_in_mid_gap_eV": 1.49, "growth_for_these_energies": {"favours_the_defect": "most", "chemical_potentials_from_elements_at_0_K_eV": {"P": 0.0}, "in_equilibrium_with": ["elemental P"]}}, "bader_charges": {"method": "Bader's partition of r²SCAN+rVV10's density in our DFT code, on VASP's structures and spins, in units of e. They are usually much smaller than formal charges.", "by_the_cell's_charge": {"+3": {"guest": 0.44, "nearest_neighbours": [{"element": "Se", "count": 3, "mean_charge": -0.25, "in_the_perfect_crystal": -0.34}]}, "+1": {"guest": -0.03, "nearest_neighbours": [{"element": "As", "count": 2, "mean_charge": 0.46}, {"element": "Se", "count": 1, "mean_charge": -0.06, "in_the_perfect_crystal": -0.33}]}, "−1": {"guest": -0.09, "nearest_neighbours": [{"element": "As", "count": 2, "mean_charge": 0.45}, {"element": "Se", "count": 1, "mean_charge": -0.37, "in_the_perfect_crystal": -0.39}]}, "−3": {"guest": 0.0, "nearest_neighbours": [{"element": "As", "count": 2, "mean_charge": 0.27}, {"element": "Se", "count": 2, "mean_charge": -0.44, "in_the_perfect_crystal": -0.36}]}}}, "second_code": {"method": "Our DFT code repeated the stable states in r²SCAN+rVV10 as single points on VASP's structures and spins, with its own PAW files and its own energies of the elements. It then searched each for a lower electronic state, with the spin free and the atoms held. The structures, the band edges, any change in a larger supercell and any hydrogen-like estimate are taken from the first calculation, so those aren't checked.", "levels_above_valence_band": {"(+3/+1)": {"VASP_eV": 0.31, "dft_eV": 0.31, "difference_as_percent_of_the_gap": 0.2}, "(+1/−1)": {"VASP_eV": 0.89, "dft_eV": 0.9, "difference_as_percent_of_the_gap": 0.4}, "(−1/−3)": {"VASP_eV": 1.71, "dft_eV": 1.72, "difference_as_percent_of_the_gap": 0.5}}, "formation_energy_from_the_elements_in_mid_gap": {"VASP_eV": 1.48, "dft_eV": 1.49, "difference_as_percent": 0.3}, "search_by_charge": {"+3": "It found no state more than 0.05 eV lower.", "+1": "It found no state more than 0.05 eV lower.", "−1": "It found no state more than 0.05 eV lower.", "−3": "It found no state more than 0.05 eV lower."}}, "g0w0": {"method": "Our DFT code ran G₀W₀ from r²SCAN, without spin–orbit coupling, on the host's own cell, with a k-mesh of 4×2×2, and on the defect's closed shells, with the supercell's 60 sites and one k-point. A closed shell's quasiparticle gives the level with the atoms held, and our own code corrects that for the cell's size, taking its charge as a point. VASP's energy of the relaxation that follows is added where an electron leaves, and subtracted where one arrives. A level that takes several electrons at once is the mean of its steps. These levels weren't converged in the cell's size or checked against measurements, and a d or f level can depend strongly on the functional from which G₀W₀ starts.", "host's_gap_eV": 2.13, "levels": {"(+3/+1)": {"r²SCAN+rVV10's_level_as_percent_of_HSE06's_gap": 16, "G₀W₀'s_level_above_its_valence_band_eV": 0.3, "as_percent_of_its_gap": 14, "steps": [{"from_charge": 3, "to_charge": 2, "G₀W₀'s_level_with_the_atoms_held_eV": 1.18, "r²SCAN+rVV10's_relaxation_energy_eV": 0.63, "change_in_a_larger_supercell_eV": -0.11, "doubt": "The guest has a host atom's site at a charge of +2 but not at +3, so this relaxation energy includes that rearrangement."}, {"from_charge": 1, "to_charge": 2, "G₀W₀'s_level_with_the_atoms_held_eV": -0.1, "r²SCAN+rVV10's_relaxation_energy_eV": 0.33, "change_in_a_larger_supercell_eV": -0.08}]}}}}, "HSE06": {"method": {"name": "HSE06 supercell at one k-point, with the atoms relaxed from where r²SCAN+rVV10 left them after a search in PBEsol, and from the structures that were supplied afterwards, and corrected for its size, with r²SCAN+rVV10's changes of energy in a larger supercell of 120 atoms at four k-points", "program": "Our DFT code, after the semilocal runs in VASP 6.6.1, with our own scripts for the search, the relaxations and the size correction", "known_error": "As it's run here, against 9 measured levels of interstitials (all in Si or Ge), this method was 0.13 eV off on average, or 12% of the gap (28% at worst), where guessing mid-gap is 26% off. Any that it didn't find in the gap (2) count as at its edge. That missed our pass mark, since it lacked over a fifth of the levels. It gave no value for 1 more. The tests of the method as it's run here weren't blind: the calculation, and our rules for which values count, were refined after results on those cases had been seen, though nothing was fitted to them."}, "values": {"host_band_gap_eV": 2.04, "stable_charges": [3, 1, -1, -3], "further_charges_may_be_stable": true, "transition_levels": [{"charges": "+3/+1", "above_valence_band_eV": 0.36, "below_conduction_band_eV": 1.68}, {"charges": "+1/-1", "above_valence_band_eV": 0.92, "below_conduction_band_eV": 1.11}, {"charges": "-1/-3", "above_valence_band_eV": 1.79, "below_conduction_band_eV": 0.25}]}}, "DD-RSH-CAM": {"method": {"name": "DD-RSH-CAM supercell at one k-point, with the atoms relaxed from where r²SCAN+rVV10 left them after a search in PBEsol, and from the structures that were supplied afterwards, and corrected for its size, with r²SCAN+rVV10's changes of energy in a larger supercell of 120 atoms at four k-points", "program": "Our DFT code, after the semilocal runs in VASP 6.6.1, with our own scripts for the search, the relaxations and the size correction", "known_error": "As it's run here, against 9 measured levels of interstitials (all in Si or Ge), this method was 0.23 eV off on average, or 20% of the gap (54% at worst), and mostly too high, where guessing mid-gap is 26% off. Any that it didn't find in the gap (2) count as at its edge. That missed our pass mark, since it lacked over a fifth of the levels. It gave no value for 1 more. The tests of the method as it's run here weren't blind: the calculation, and our rules for which values count, were refined after results on those cases had been seen, though nothing was fitted to them."}, "values": {"host_band_gap_eV": 2.16, "stable_charges": [3, 1, -1, -3], "further_charges_may_be_stable": true, "transition_levels": [{"charges": "+3/+1", "above_valence_band_eV": 0.44, "below_conduction_band_eV": 1.72}, {"charges": "+1/-1", "above_valence_band_eV": 0.99, "below_conduction_band_eV": 1.17}, {"charges": "-1/-3", "above_valence_band_eV": 1.85, "below_conduction_band_eV": 0.3}]}}}, "formation_energy_from_the_elements_in_mid_gap": {"about": "The guest comes from its element at 0 K, and any atom that it replaces returns to its own, so no compound limits their chemical potentials. The Fermi level is in the middle of HSE06's gap, and each method has its own lowest charge there. The elements have r²SCAN's structures and magnetic orders in each method, but for weak moments and moves worth under 0.05 eV, and any change that r²SCAN found in a larger supercell is added in each, unless the notes on HSE06 say otherwise. Unless it's noted otherwise, the r²SCAN and rev-vdW-DF2 values are VASP's, shifted by our DFT code's difference from it on single points in r²SCAN. The HSE06 value comes from the same code and supercells as its levels, with no dispersion forces. The rev-vdW-DF2 value comes from single points in VASP on r²SCAN's structures and spins, at each charge within 0.5 eV of the lowest in r²SCAN. HSE06's and rev-vdW-DF2's formation energies haven't been checked against measurements.", "r²SCAN+rVV10": {"program": "VASP, shifted towards our DFT code", "charge": -1, "energy_eV": 1.49}, "HSE06": {"program": "our DFT code", "charge": -1, "energy_eV": 1.58, "by_charge_with_fermi_level_at_valence_band_top_eV": {"+3": 0.03, "+1": 0.75, "−1": 2.6, "−3": 6.17}}, "rev-vdW-DF2": {"program": "VASP, shifted towards our DFT code", "charge": -1, "energy_eV": 1.33}, "agreement": {"on_the_sign": "they agree", "spread_eV": 0.25, "spread_as_percent_of_the_mean_size": 17}}, "explaining_quantities": {"about": "These are for the first supercell, and the charges that came out stable, except those whose energy is only an estimate. Each functional relaxes from the last one's structure, and stops once it's predicted to gain under 8 meV more (16 in r²SCAN, after its first step), so distances may be a few hundredths of an Å off its own minimum, or still the last one's. One k-point can split bonds that should be equal, by as much as 6% for a soft centre in a narrow gap, and so a splitting of that size doesn't show a real distortion. A guest's move off its site may be false too. Orbitals are Kohn–Sham ones at the supercell's one k-point, which misses the band edges, and count from that functional's own valence-band top with no correction for the cell's charge, so they aren't transition levels. The nearest atoms needn't all be bonded.", "host_band_edges_on_r²SCAN+rVV10's_structure_with_the_mean_potentials_aligned": {"r²SCAN+rVV10": {"valence_band_top_eV": 0.0, "conduction_band_bottom_eV": 1.48}, "HSE06": {"valence_band_top_eV": -0.25, "conduction_band_bottom_eV": 1.75}}, "host_static_permittivity_in_r²SCAN_principal_values": [7.4, 12.0, 14.9], "r²SCAN+rVV10": {"moments_and_shares": "within VASP's atomic spheres", "by_charge": {"+3": {"nearest_atoms_Å": {"Se": [2.26, 2.31, 2.41, 2.99]}, "largest_move_of_a_host_atom_Å": 0.8, "the_cell's_moment_μB": 0, "highest_filled_orbital": {"eV": -0.07, "percent_on_the_guest": 5}, "lowest_empty_orbital": {"eV": 1.38, "percent_on_the_guest": 5}}, "+1": {"nearest_atoms_Å": {"Se": [2.29], "As": [2.34, 2.35, 3.14]}, "largest_move_of_a_host_atom_Å": 2.09, "the_cell's_moment_μB": 0, "highest_filled_orbital": {"eV": 0.14, "percent_on_the_guest": 4}, "lowest_empty_orbital": {"eV": 1.21, "percent_on_the_guest": 2}}, "-1": {"nearest_atoms_Å": {"Se": [2.2], "As": [2.32, 2.52, 2.95]}, "largest_move_of_a_host_atom_Å": 1.19, "the_cell's_moment_μB": 0, "highest_filled_orbital": {"eV": 0.27, "percent_on_the_guest": 13}, "lowest_empty_orbital": {"eV": 1.6, "percent_on_the_guest": 1}}, "-3": {"nearest_atoms_Å": {"As": [2.31, 2.38], "Se": [2.32, 2.79]}, "largest_move_of_a_host_atom_Å": 1.35, "the_cell's_moment_μB": 0, "highest_filled_orbital": {"eV": 0.46, "percent_on_the_guest": 8}, "lowest_empty_orbital": {"eV": 1.58, "percent_on_the_guest": 1}}}}, "HSE06": {"moments_and_shares": "Hirshfeld's and Voronoi's, in our DFT code", "by_charge": {"+3": {"nearest_atoms_Å": {"Se": [2.25, 2.29, 2.38, 3.0]}, "largest_move_of_a_host_atom_Å": 0.83, "the_cell's_moment_μB": 0, "highest_filled_orbital": {"eV": -0.06, "percent_on_the_guest": 5}, "lowest_empty_orbital": {"eV": 1.95, "percent_on_the_guest": 5}}, "+1": {"nearest_atoms_Å": {"Se": [2.28], "As": [2.33, 2.35, 3.15]}, "largest_move_of_a_host_atom_Å": 2.12, "the_cell's_moment_μB": 0, "highest_filled_orbital": {"eV": 0.13, "percent_on_the_guest": 6}, "lowest_empty_orbital": {"eV": 1.79, "percent_on_the_guest": 4}}, "-1": {"nearest_atoms_Å": {"Se": [2.22], "As": [2.32, 2.4, 3.08]}, "largest_move_of_a_host_atom_Å": 1.15, "the_cell's_moment_μB": 0, "highest_filled_orbital": {"eV": 0.27, "percent_on_the_guest": 12}, "lowest_empty_orbital": {"eV": 2.17, "percent_on_the_guest": 2}}, "-3": {"nearest_atoms_Å": {"Se": [2.31, 2.78], "As": [2.32, 2.36]}, "largest_move_of_a_host_atom_Å": 1.36, "the_cell's_moment_μB": 0, "highest_filled_orbital": {"percent_on_the_guest": 10}, "lowest_empty_orbital": {"eV": 2.14, "percent_on_the_guest": 1}}}}, "DD-RSH-CAM": {"moments_and_shares": "Hirshfeld's and Voronoi's, in our DFT code", "by_charge": {"+3": {"nearest_atoms_Å": {"Se": [2.25, 2.29, 2.38, 2.99]}, "largest_move_of_a_host_atom_Å": 0.83, "the_cell's_moment_μB": 0, "highest_filled_orbital": {"eV": -0.07, "percent_on_the_guest": 5}, "lowest_empty_orbital": {"eV": 2.08, "percent_on_the_guest": 5}}, "+1": {"nearest_atoms_Å": {"Se": [2.28], "As": [2.33, 2.35, 3.15]}, "largest_move_of_a_host_atom_Å": 2.12, "the_cell's_moment_μB": 0, "highest_filled_orbital": {"eV": 0.13, "percent_on_the_guest": 6}, "lowest_empty_orbital": {"eV": 1.92, "percent_on_the_guest": 4}}, "-1": {"nearest_atoms_Å": {"Se": [2.22], "As": [2.32, 2.41, 3.08]}, "largest_move_of_a_host_atom_Å": 1.15, "the_cell's_moment_μB": 0, "highest_filled_orbital": {"eV": 0.26, "percent_on_the_guest": 12}, "lowest_empty_orbital": {"eV": 2.3, "percent_on_the_guest": 2}}, "-3": {"nearest_atoms_Å": {"Se": [2.31, 2.77], "As": [2.32, 2.36]}, "largest_move_of_a_host_atom_Å": 1.36, "the_cell's_moment_μB": 0, "highest_filled_orbital": {"eV": 0.52, "percent_on_the_guest": 10}, "lowest_empty_orbital": {"eV": 2.28, "percent_on_the_guest": 1}}}}}, "structure": {"host": {"relaxed_in": "r²SCAN+rVV10", "relaxed_by": "our DFT code", "cell": {"a": 4.322, "b": 9.996, "c": 12.807, "beta": 109.2}, "sites": [["As", "4e", 0.108, 0.1757, 0.4892], ["As", "4e", 0.3747, 0.1973, 0.7645], ["Se", "4e", 0.1281, 0.6193, 0.5974], ["Se", "4e", 0.3178, 0.0911, 0.3468], ["Se", "4e", 0.4401, 0.702, 0.3782]], "starting_structure": "a measured one from the Crystallography Open Database"}, "defect_in_r²SCAN+rVV10": {"supercell_vectors_Å": [[0.0, 9.996, 0.0], [0.104, 0.0, 12.094], [12.967, 0.0, 0.006]], "the_16_nearest_atoms_from_the_guest_by_charge_Å": {"+3": [["Se", 1.46, -1.23, 1.21], ["Se", -0.49, 1.76, 1.41], ["Se", 1.65, 1.02, -1.42], ["Se", -0.54, -2.46, -1.62], ["Se", -2.87, 0.89, -1.14], ["Se", -2.73, -1.46, 1.26], ["As", 0.96, -3.37, 0.09], ["As", -0.2, 1.78, -3.01], ["As", -2.1, 2.93, -0.13], ["As", 2.19, 3.08, -0.16], ["As", -1.13, -2.29, 2.9], ["Se", 3.58, 1.92, 1.46], ["Se", -0.71, 3.84, -1.91], ["Se", 1.63, 0.77, 4.17], ["Se", 1.45, -1.15, -4.15], ["Se", -0.46, -4.33, 1.81]], "+1": [["Se", -1.67, -0.77, 1.36], ["As", 0.56, 1.95, 1.17], ["As", -1.64, 0.67, -1.55], ["As", 2.67, 0.56, -1.55], ["Se", 2.04, 2.69, -0.59], ["Se", 1.91, 0.71, 2.8], ["Se", 0.24, -2.25, -2.83], ["Se", -0.29, 1.64, -3.32], ["Se", 0.52, -2.62, 2.59], ["Se", -2.43, 1.17, 2.61], ["Se", -2.4, 2.81, -0.69], ["Se", -1.68, -3.39, -0.06], ["Se", 4.19, -0.16, 0.18], ["Se", 2.54, -3.41, -0.09], ["As", -4.01, 2.12, 0.99], ["Se", -4.68, -0.03, 0.18]], "-1": [["Se", 2.11, -0.33, -0.54], ["As", 0.31, 2.08, 0.98], ["As", -1.56, 0.94, -1.75], ["As", -0.65, -2.62, 1.18], ["As", -0.53, -2.44, -2.15], ["Se", -3.31, 0.25, -0.14], ["Se", -1.15, 1.41, 2.81], ["Se", -1.07, 3.08, -0.78], ["Se", 0.96, -1.85, 2.82], ["Se", 0.76, -3.72, -0.51], ["As", 3.06, 1.27, -2.09], ["Se", 1.28, 2.19, -3.47], ["Se", 1.03, -1.7, -3.85], ["As", -3.75, 2.41, 0.84], ["Se", 3.53, 1.33, 2.57], ["Se", 3.19, 3.22, -0.72]], "-3": [["As", -0.73, -0.57, -2.12], ["Se", 1.35, 1.8, -0.55], ["As", -1.62, 1.4, 1.03], ["Se", -1.91, -2.04, 0.14], ["Se", 1.48, 0.09, 2.74], ["As", 2.99, 1.02, 1.05], ["Se", 3.37, -1.16, 0.06], ["As", -3.15, -0.86, -1.5], ["Se", -3.34, 1.38, -0.62], ["Se", -2.62, -0.11, 2.68], ["Se", -0.88, 1.37, -3.53], ["As", 1.53, -3.97, 1.42], ["As", 1.51, -3.78, -1.97], ["Se", 1.02, 3.88, 2.4], ["Se", -1.33, -3.39, 3.05], ["Se", -1.41, 4.56, -0.31]]}}}, "notes": {"on all the methods": ["Charges from +3 to −3 were calculated, in a supercell of 60 atoms whose images lie 10.0 Å apart. There, at one mean-value k-point, away from Γ, VASP relaxed 199 defect structures with PBEsol, and then, with r²SCAN+rVV10, the best at each charge that the defect held. A relaxation stops, often at its first step in the second functional, once it is predicted to gain under 4 meV more in the first or 8 meV in the second (16 after its first step), and that gain is counted. One that runs out of steps may have up to 50 meV left. The size correction (after Kumagai and Oba) uses a static permittivity of 7.4 to 14.9 by axis. Of the structures in PBEsol, 84 began from random places, at charges of +3, +2, +1, 0, −1, −2 and −3, and 18 of these came to no usable end. Where PBEsol left other forms near the best there, the lowest few were relaxed in r²SCAN+rVV10 too. Last, 16 in PBEsol began from the best structure of a nearby charge. That stage found no clearly lower state that is counted. Since the first supercell's size can decide between close structures, two more of them, at a charge of +1, were relaxed in r²SCAN+rVV10 in a larger one too. No clearly lower state came of that. After all that, three more structures were supplied, since other runs of ours suggested a lower state or a further stable charge. At +3 there was one from an earlier pass of this study, which only a hybrid had reached. At +2 and +1 there were two that we had reached by relaxations, at this charge or others, from a starting structure with the guest in a host atom's place and that atom beside it. Each was relaxed in r²SCAN+rVV10 in the first supercell and, if it was sound there, in the larger one, which decides. That lowered r²SCAN+rVV10's own state by 0.23 eV at +2 and 0.20 eV at +1. At +3 it gave no clearly lower state that is counted in r²SCAN+rVV10. Each form that we had reached so was also tried in PBEsol at any nearby charge where it seemed promising, and only the best were supplied.", "But for what was supplied, only its likeliest places and some random ones were calculated, so a lower one may have been missed.", "A guest that takes a host atom's site, and leaves that atom between the others, can count as this defect too, but the search often misses such forms. The values aren't compared with those of the two as separate defects, which may cost less.", "At a charge of +1 it has in effect taken one Se's site in the first supercell, so the atom without a site is the host's.", "Only the nearest neighbours are listed, so longer bonds may be left out.", "Every value leaves out spin–orbit coupling, which in r²SCAN+rVV10 hardly changes the host's gap.", "The host was relaxed with its symmetry kept. On a coarser k-mesh that both codes took, VASP's gap with the supercell's PAW files differs from our DFT code's in HSE06 by −0.006 eV (−0.3%), and in DD-RSH-CAM by +0.011 eV (+0.5%).", "DD-RSH-CAM's share of exact exchange comes from the electronic permittivity in r²SCAN, and wasn't made self-consistent. Fitted to the screening in the random-phase approximation on r²SCAN's bands, its inverse range is 1.20 Å⁻¹.", "The search can still miss a lower structure. In 91 settled defects of a random sample, twelve further random starting structures at each charge that they held lowered the least energy at some Fermi level by over 0.1 eV in 11, in r²SCAN's first supercell. The median of those falls was 0.4 eV (17% of the gap), and the largest 1.9 eV. Counting unstable charges too, 27 of 424 states fell by over 0.1 eV. This record's values include no such further random structures.", "To scale any error here, 0.1 eV is 5% of this crystal's gap in HSE06. The tests and other runs of ours that the methods' notes cite mostly used earlier builds of the programs."], "on r²SCAN+rVV10": ["Aligned by the mean electrostatic potential, HSE06's valence-band top lies 0.25 eV below r²SCAN+rVV10's, and its conduction-band bottom 0.26 eV above r²SCAN+rVV10's, whose gap is 1.48 eV with the supercell's settings. Unless it is said below, a deep level stays put while those edges move, so its depth changes by that edge's shift.", "With r²SCAN+rVV10, VASP also relaxed the states that are stable or nearly so in a larger supercell, of 120 atoms whose images lie 15.7 Å apart, and corrected them likewise. That changed their energies by −0.16 eV at +3, +0.05 eV at +2, −0.03 eV at +1, +0.03 eV at 0, −0.01 eV at −1, −0.07 eV at −2 and −0.10 eV at −3. In that cell they and the perfect crystal were last relaxed with four k-points in place of one, which by itself changed their energies by up to 0.05 eV. The results include those changes, while the structures and the relaxation that follows a capture are the first cell's. Any other charge takes the change of the nearest one that was repeated. Counting from the valence-band top, the first cell alone gave (+3/+2) at 0.17 eV; (+2/+1) at 0.32 eV; (+1/0) at 0.86 eV; (0/−1) at 0.91 eV; (−1/−3) at 1.75 eV. For the charge +3 the larger cell seems to have fallen into a lower form. Relaxed again in r²SCAN+rVV10 from HSE06's structure, the first cell reaches a like one, 0.32 eV below its earlier state. So at that charge r²SCAN+rVV10's structure, orbitals and any capture are that form's, as are any single points on it, while its energy is still the larger cell's.", "The level (+3/+1) takes more than one electron at once, but there the charge +2 lies 0.07 eV higher, so near that a negative U isn't shown. The level (+1/−1) takes more than one electron at once, but there the charge 0 lies 0.03 eV higher, so near that a negative U isn't shown. The level (−1/−3) takes more than one electron at once (negative U), and there the charge −2 lies 0.40 eV higher.", "At a charge of −3, it has 2 As at 2.31 to 2.38 Å and 2 Se at 2.32 to 2.79 Å, and one As atom has moved 1.4 Å off its site. At a charge of −1, it has 1 Se at 2.20 Å and 2 As at 2.32 to 2.52 Å, and one Se atom has moved 1.2 Å away from it. At a charge of +1, it has 1 Se at 2.29 Å and 2 As at 2.35 Å, and one Se atom has moved 2.1 Å away from it, and two Se have formed a bond of 2.43 Å. At a charge of +3, it has 3 Se at 2.26 to 2.41 Å, and one As atom has moved 0.8 Å away from it.", "At a charge of +1 the defect can capture an electron from the conduction-band bottom, which frees 1.07 eV. Its luminescence isn't settled, since with the atoms held the charge of 0 didn't stay on the defect, so these numbers are only for information. The atoms then rearrange, by 30.7 amu^½ Å in mass-weighted distance, and give 0.53 eV to phonons, so the emission peaks at 0.54 eV. Of that relaxation, 0.02 eV is the correction for the cell's size, mostly for the ions' polarisation beyond it. The motion and its forces are only those within the cell. An atom moves by 1.5 Å or more, even to the nearest copy of the final structure. Any error in HSE06's gap passes into these energies. So this capture's relaxation may include a step from one well to another, which one pair of parabolas doesn't describe, and no phonon energy, Huang–Rhys factor, barrier or width is given. This capture is at the level (+1/0), 0.92 eV above the valence-band top and 1.07 eV below the conduction-band bottom. That isn't among the levels above, since the state at a charge of 0 misses being stable by 0.03 eV where it comes nearest. In that state, with one unpaired electron and 55% of the atoms' spin on two Se, it has 1 Se at 2.15 Å and 2 As at 2.34 Å, and one Se atom has moved 1.5 Å away from it.", "At a charge of +3 and −3 at least one starting structure didn't settle, or moved atoms too far out for this cell, and is left out. That near the conduction-band bottom, and at so high a charge, (−1/−3) may not lie in the gap at all, given the error of the correction for the cell's size. The study stops at a charge of +3, though the defect may have more electrons to lose. So a level may be missing, and the formation energy too high where the Fermi level is low.", "With the Fermi level less than 0.03 eV below the conduction-band bottom its energy is below zero, so it would form until it had pushed the Fermi level back.", "The chemical potentials rest on energies at 0 K in r²SCAN+rVV10, by our DFT code, of the elements, the host and any competing phases, each relaxed within its symmetry and searched for lower magnetic states in small cells. Those phases were picked from lists of known and predicted crystals by earlier calculations and learned potentials' estimates, so one may have been missed. Unmeasured cells that seem to be only the host with a little of the guest weren't counted."], "on HSE06": ["Our DFT code then relaxed the perfect cell and ten of the defect's structures in HSE06, on the same lattice but without dispersion forces. The perfect cell's atoms moved by up to 0.03 Å, which gained 0.11 eV, and the defect's structures were given the same moves beforehand. The valence-band top and the gap of 2.04 eV are HSE06's by our DFT code for the crystal's own cell, whose atoms were relaxed likewise, but on a k-mesh and with its symmetry kept. That widened the gap by 0.04 eV.", "At each structure's end our DFT code searched for a lower electronic state, with the net spin free. The atoms were held in that search, so it can miss a state that is lower only once they have moved. For the states that count it found none more than 0.03 eV lower.", "Last, this hybrid relaxed the defect straight from each supplied structure. At +2 and +1 that gave the state that counts, whose gain on relaxing is from there. At +3 that gave no clearly lower state that is counted.", "With r²SCAN+rVV10, VASP also relaxed the states that are stable or nearly so in a larger supercell, of 120 atoms whose images lie 15.7 Å apart, and corrected them likewise. That changed their energies by −0.16 eV at +3, +0.05 eV at +2, −0.03 eV at +1, +0.03 eV at 0, −0.01 eV at −1, −0.07 eV at −2 and −0.10 eV at −3. In that cell they and the perfect crystal were last relaxed with four k-points in place of one, which by itself changed their energies by up to 0.05 eV. HSE06 wasn't run in that cell, and its energies at those charges are given the same changes. Any other charge takes the change of the nearest one that was repeated. But the hybrid's state takes +0.17 eV at +3 instead, which is r²SCAN+rVV10's change for another of its structures or spins.", "As the Fermi level rises through the gap, the defect's charge goes from +3 to +1, then −1, then −3. (+3/+1) lies 0.36 eV above the valence-band top and 1.68 eV below the conduction-band bottom. It takes more than one electron at once (negative U), and there the charge +2 lies 0.19 eV higher. (+1/−1) lies 0.92 eV above the valence-band top and 1.11 eV below the conduction-band bottom. It takes more than one electron at once (negative U), and there the charge 0 lies 0.11 eV higher. (−1/−3) lies 1.79 eV above the valence-band top and 0.25 eV below the conduction-band bottom. It takes more than one electron at once (negative U), and there the charge −2 lies 0.51 eV higher.", "Counting from the valence-band top, the study from r²SCAN+rVV10's energies, in HSE06's gap of 2.00 eV on r²SCAN's structure, has (+3/+1) at 0.31 eV; (+1/−1) at 0.89 eV; (−1/−3) at 1.71 eV.", "At a charge of −3, it has 2 Se at 2.31 to 2.78 Å and 2 As at 2.32 to 2.36 Å, and one As atom has moved 1.4 Å off its site. At a charge of −1, it has 1 Se at 2.22 Å and 2 As at 2.32 to 2.40 Å, and one Se atom has moved 1.1 Å away from it. At a charge of +1, it has 1 Se at 2.28 Å and 2 As at 2.34 Å, and one Se atom has moved 2.1 Å away from it, and two Se have formed a bond of 2.37 Å. At a charge of +3, it has 3 Se at 2.25 to 2.38 Å, and one As atom has moved 0.8 Å away from it.", "The defect's own relaxation in HSE06 gained 0.38 eV at +3, 0.03 eV at +2, 0.04 eV at +1, 0.01 eV at 0, 0.08 eV at −1, 0.03 eV at −2 and 0.04 eV at −3.", "The following capture's numbers are only for information, and aren't settled, since one of its two states isn't counted as stable. At a charge of 0 the defect can capture a hole from the valence-band top, which frees 1.04 eV. The atoms then rearrange, by 31.0 amu^½ Å in mass-weighted distance, and give 0.56 eV to phonons, so the emission peaks at 0.48 eV. Of that relaxation, 0.07 eV is the correction for the cell's size, mostly for the ions' polarisation beyond it. The motion and its forces are only those within the cell. An atom moves by 1.5 Å or more, even to the nearest copy of the final structure. Any error in HSE06's gap passes into these energies. So this capture's relaxation may include a step from one well to another, which one pair of parabolas doesn't describe, and no phonon energy, Huang–Rhys factor, barrier or width is given. This capture is at the level (+1/0), 1.04 eV above the valence-band top and 1.00 eV below the conduction-band bottom. That isn't among the levels above, since the state at a charge of 0 misses being stable by 0.11 eV where it comes nearest. In that state, with one unpaired electron and 51% of the atoms' spin on two Se, it has 1 Se at 2.15 Å and 2 As at 2.33 Å, and one Se atom has moved 1.5 Å away from it.", "At a charge of +3 and −3 at least one starting structure didn't settle, or moved atoms too far out for this cell, and is left out. That near the conduction-band bottom, and at so high a charge, (−1/−3) may not lie in the gap at all, given the error of the correction for the cell's size. The study stops at a charge of +3, though the defect may have more electrons to lose. So a level may be missing where the Fermi level is low."], "on DD-RSH-CAM": ["Our DFT code then relaxed the perfect cell and ten of the defect's structures in DD-RSH-CAM, on the same lattice but without dispersion forces. The perfect cell's atoms moved by up to 0.03 Å, which gained 0.12 eV, and the defect's structures were given the same moves beforehand. The valence-band top and the gap of 2.16 eV are DD-RSH-CAM's by our DFT code for the crystal's own cell, whose atoms were relaxed likewise, but on a k-mesh and with its symmetry kept. That widened the gap by 0.04 eV. DD-RSH-CAM's share of exact exchange falls from 100% at short range to 11% at long range, which is the inverse of the crystal's electronic permittivity, and is half way between at 0.4 Å.", "At each structure's end our DFT code searched for a lower electronic state, with the net spin free. The atoms were held in that search, so it can miss a state that is lower only once they have moved. For the states that count it found none more than 0.03 eV lower.", "Last, this hybrid relaxed the defect straight from each supplied structure. At +2 and +1 that gave the state that counts, whose gain on relaxing is from there. At +3 that gave no clearly lower state that is counted.", "With r²SCAN+rVV10, VASP also relaxed the states that are stable or nearly so in a larger supercell, of 120 atoms whose images lie 15.7 Å apart, and corrected them likewise. That changed their energies by −0.16 eV at +3, +0.05 eV at +2, −0.03 eV at +1, +0.03 eV at 0, −0.01 eV at −1, −0.07 eV at −2 and −0.10 eV at −3. In that cell they and the perfect crystal were last relaxed with four k-points in place of one, which by itself changed their energies by up to 0.05 eV. DD-RSH-CAM wasn't run in that cell, and its energies at those charges are given the same changes. Any other charge takes the change of the nearest one that was repeated. But the hybrid's state takes +0.17 eV at +3 instead, which is r²SCAN+rVV10's change for another of its structures or spins.", "As the Fermi level rises through the gap, the defect's charge goes from +3 to +1, then −1, then −3. (+3/+1) lies 0.44 eV above the valence-band top and 1.72 eV below the conduction-band bottom. It takes more than one electron at once (negative U), and there the charge +2 lies 0.19 eV higher. (+1/−1) lies 0.99 eV above the valence-band top and 1.17 eV below the conduction-band bottom. It takes more than one electron at once (negative U), and there the charge 0 lies 0.11 eV higher. (−1/−3) lies 1.85 eV above the valence-band top and 0.30 eV below the conduction-band bottom. It takes more than one electron at once (negative U), and there the charge −2 lies 0.50 eV higher.", "Counting from the valence-band top, the study from r²SCAN+rVV10's energies, in HSE06's gap of 2.0 eV, has (+3/+1) at 0.31 eV; (+1/−1) at 0.89 eV; (−1/−3) at 1.71 eV. That puts (+3/+1) 1.69 eV, (+1/−1) 1.11 eV and (−1/−3) 0.29 eV below HSE06's conduction-band bottom.", "At a charge of −3, it has 2 Se at 2.31 to 2.77 Å and 2 As at 2.32 to 2.36 Å, and one As atom has moved 1.4 Å off its site. At a charge of −1, it has 1 Se at 2.22 Å and 2 As at 2.32 to 2.41 Å, and one Se atom has moved 1.1 Å away from it. At a charge of +1, it has 1 Se at 2.28 Å and 2 As at 2.34 Å, and one Se atom has moved 2.1 Å away from it, and two Se have formed a bond of 2.37 Å. At a charge of +3, it has 3 Se at 2.25 to 2.38 Å, and one As atom has moved 0.8 Å away from it.", "The defect's own relaxation in DD-RSH-CAM gained 0.36 eV at +3, 0.03 eV at +2, 0.04 eV at +1, 0.01 eV at 0, 0.08 eV at −1, 0.03 eV at −2 and 0.03 eV at −3.", "The following capture's numbers are only for information, and aren't settled, since one of its two states isn't counted as stable. At a charge of 0 the defect can capture a hole from the valence-band top, which frees 1.10 eV. The atoms then rearrange, by 31.0 amu^½ Å in mass-weighted distance, and give 0.55 eV to phonons, so the emission peaks at 0.55 eV. Of that relaxation, 0.07 eV is the correction for the cell's size, mostly for the ions' polarisation beyond it. The motion and its forces are only those within the cell. An atom moves by 1.5 Å or more, even to the nearest copy of the final structure. Any error in DD-RSH-CAM's gap passes into these energies. So this capture's relaxation may include a step from one well to another, which one pair of parabolas doesn't describe, and no phonon energy, Huang–Rhys factor, barrier or width is given. This capture is at the level (+1/0), 1.10 eV above the valence-band top and 1.05 eV below the conduction-band bottom. That isn't among the levels above, since the state at a charge of 0 misses being stable by 0.11 eV where it comes nearest. In that state, with one unpaired electron and 51% of the atoms' spin on two Se, it has 1 Se at 2.15 Å and 2 As at 2.33 Å, and one Se atom has moved 1.5 Å away from it.", "At a charge of +3 and −3 at least one starting structure didn't settle, or moved atoms too far out for this cell, and is left out. The study stops at a charge of +3, though the defect may have more electrons to lose. So a level may be missing where the Fermi level is low."]}, "run_times": ["HSE06 single point, with a search for lower states, in our DFT code (60 atoms): 222 s on 8 vCPUs (AMD EPYC).", "HSE06 relaxation, with a search for lower states, in our DFT code (60 atoms): 16 s on one H200.", "HSE06 band edges of the host in our DFT code (20 atoms): 18 s on 16 vCPUs (AMD EPYC).", "HSE06 relaxation of the host's own cell in our DFT code (20 atoms): 133 s on 8 vCPUs (Intel Xeon).", "HSE06 band edges of the host in our DFT code (20 atoms): 52 s on 8 vCPUs (AMD EPYC).", "HSE06 relaxation, with a search for lower states, in our DFT code, 9 runs (60 to 61 atoms): 398 to 1,690 s each on 8 vCPUs (AMD EPYC, Intel Xeon).", "DD-RSH-CAM single point, with a search for lower states, in our DFT code (60 atoms): 384 s on 8 vCPUs (AMD EPYC).", "DD-RSH-CAM relaxation, with a search for lower states, in our DFT code, 10 runs (60 to 61 atoms): 313 to 2,593 s each on 8 vCPUs (AMD EPYC, Intel Xeon).", "DD-RSH-CAM band edges of the host in our DFT code (20 atoms): 24 s on 16 vCPUs (AMD EPYC).", "DD-RSH-CAM relaxation of the host's own cell in our DFT code (20 atoms): 84 s on 8 vCPUs (AMD EPYC).", "DD-RSH-CAM band edges of the host in our DFT code (20 atoms): 127 s on 8 vCPUs (Intel Xeon).", "HSE06 relaxation, with a search for lower states, in our DFT code, 3 runs (61 atoms): 17 to 30 s each on one H100.", "HSE06 single point, with a search for lower states, in our DFT code (61 atoms): 14 s on one H100.", "DD-RSH-CAM relaxation, with a search for lower states, in our DFT code, 3 runs (61 atoms): 23 to 27 s each on one H100.", "DD-RSH-CAM single point, with a search for lower states, in our DFT code (61 atoms): 13 s on one H100.", "HSE06 single point of a reference in our DFT code (4 atoms): 9 s on 8 vCPUs (AMD EPYC).", "r²SCAN+rVV10 single point, with a search for lower states, in our DFT code, 5 runs (60 to 61 atoms): 83 to 175 s each on 8 vCPUs (AMD EPYC, AMD EPYC 9755, Intel Xeon).", "r²SCAN+rVV10 single point of a reference in our DFT code (4 atoms): 10 s on 8 vCPUs (Intel Xeon).", "G₀W₀ of the host in our DFT code (20 atoms): 68 s on 16 vCPUs (Intel Xeon).", "G₀W₀ of a doped supercell in our DFT code, 2 runs (61 atoms): 79 to 92 s each on 16 vCPUs (AMD EPYC, Intel Xeon)."]}